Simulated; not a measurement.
{"series": "Capture at the (-1/-2) level of defects on a site of Ga in zinc-blende GaSb", "what_changes": "the atom that is put in", "about": "These values are gathered from the members' own records, and the series may have further members that aren't given here. A pair of members is compared in the methods that have both. The methods disagree on it if two put it in opposite orders, each by more than any stated margin, and it's otherwise too close to tell if one is within that margin. Signs are counted likewise. A percentage is null where the mean size is within the margin. Agreement between methods doesn't show that they're right.", "quantities": [{"quantity": "the level above the valence band, in eV", "methods_and_checks": ["DFT, in supercells of 120 to 224 sites, with the screened hybrid HSE06, r²SCAN with 1/ε∞ of exact exchange (DD-r²SCAN), the middle-range hybrid HISS and plain r²SCAN. Each has its own band edges and its own curves, along the line between the two charges' minima. A small v is a vacancy. HSE06's levels passed their lab check, missing 55 measured ones, mostly in Si, Ge and GaN, by 0.13 eV on average (10% of the gap), while HISS's and r²SCAN's failed it. HSE06's differences within a host missed by 0.14 eV, nearly their own mean size, its only three in oxides were about 0.4 eV too shallow, and no gate oxide or silicon nitride was checked."], "members": [{"member": "v_Ga", "note": "Its own record has further notes.", "HSE06": 0.3, "DD-r²SCAN": 0.32}, {"member": "Ni_Ga", "note": "It's outside the gap in r²SCAN.", "HSE06": 0.6, "DD-r²SCAN": 0.69, "HISS": 0.65, "r²SCAN": 0.55}, {"member": "Cu_Ga", "note": "Its own record has further notes.", "HSE06": 0.23, "DD-r²SCAN": 0.28, "HISS": 0.26}]}, {"quantity": "the mean of the two charges' relaxation energies, in eV", "methods_and_checks": ["DFT, in supercells of 120 to 224 sites, with the screened hybrid HSE06, r²SCAN with 1/ε∞ of exact exchange (DD-r²SCAN), the middle-range hybrid HISS and plain r²SCAN. Each has its own band edges and its own curves, along the line between the two charges' minima. A small v is a vacancy. These missed their lab check: 20 in HSE06, mostly in GaN, were too large by 0.17 eV on average (53% of their mean), as an offset and not a factor, though changes within a host were good to 28%."], "members": [{"member": "v_Ga", "note": "Its own record has further notes.", "HSE06": 0.07, "DD-r²SCAN": 0.06, "HISS": 0.12}, {"member": "Ni_Ga", "HSE06": 0.11, "DD-r²SCAN": 0.11, "HISS": 0.12, "r²SCAN": 0.09}, {"member": "Cu_Ga", "note": "Its own record has further notes.", "HSE06": 0.04, "DD-r²SCAN": 0.03, "HISS": 0.05}], "agreement": {"margin": 0.03, "all methods": {"on_each_member's_sign": {"agree": 2, "disagree": 0, "too_close_to_tell": 1}, "on_each_pair's_order": {"agree": 1, "disagree": 0, "too_close_to_tell": 2}}, "DD-r²SCAN against HSE06": {"on_each_member's_sign": {"agree": 2, "disagree": 0, "too_close_to_tell": 1}, "on_each_pair's_order": {"agree": 2, "disagree": 0, "too_close_to_tell": 1}, "mean_difference": -0.00667, "mean_absolute_difference_as_percent_of_the_mean_size": 9.1, "mean_absolute_difference_in_changes_between_members_as_percent_of_their_mean_size": 14.3}, "HISS against HSE06": {"on_each_member's_sign": {"agree": 3, "disagree": 0}, "on_each_pair's_order": {"agree": 1, "disagree": 0, "too_close_to_tell": 2}, "mean_difference": 0.0233, "mean_absolute_difference_as_percent_of_the_mean_size": 31.8, "mean_absolute_difference_in_changes_between_members_as_percent_of_their_mean_size": 57.1}}}, {"quantity": "the classical barrier to capturing an electron, in eV, where the level is in the gap and the curves give one under 2.5", "methods_and_checks": ["DFT, in supercells of 120 to 224 sites, with the screened hybrid HSE06, r²SCAN with 1/ε∞ of exact exchange (DD-r²SCAN), the middle-range hybrid HISS and plain r²SCAN. Each has its own band edges and its own curves, along the line between the two charges' minima. A small v is a vacancy. These missed their lab check: half of 16 in HSE06 were 0.12 to 2.3 eV where the measured activation energy is under 0.09, so a high one doesn't show that the real capture is slow."], "members": [{"member": "v_Ga", "note": "Its own record has further notes. HSE06's, DD-r²SCAN's and HISS's rest on an extended curve."}, {"member": "Ni_Ga", "HSE06": 0.01, "DD-r²SCAN": 0.02}, {"member": "Cu_Ga", "note": "Its own record has further notes. HISS's rests on an extended curve."}]}, {"quantity": "the classical barrier to capturing a hole, in eV, where the level is in the gap and the curves give one under 2.5", "methods_and_checks": ["DFT, in supercells of 120 to 224 sites, with the screened hybrid HSE06, r²SCAN with 1/ε∞ of exact exchange (DD-r²SCAN), the middle-range hybrid HISS and plain r²SCAN. Each has its own band edges and its own curves, along the line between the two charges' minima. A small v is a vacancy. These missed their lab check: half of 16 in HSE06 were 0.12 to 2.3 eV where the measured activation energy is under 0.09, so a high one doesn't show that the real capture is slow."], "members": [{"member": "v_Ga", "note": "Its own record has further notes. HSE06's, DD-r²SCAN's and HISS's rest on an extended curve."}, {"member": "Ni_Ga", "note": "HSE06's, DD-r²SCAN's and HISS's rest on an extended curve."}, {"member": "Cu_Ga", "note": "Its own record has further notes. HSE06's, DD-r²SCAN's and HISS's rest on an extended curve."}]}]}